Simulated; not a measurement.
{"material": "amorphous SiO₂/largely crystalline HfO₂ with an oxide layer of Nd, at 3.6×10¹⁴ cations/cm²", "family": "thinner and thicker dipole layers between amorphous silica and largely crystalline hafnia", "design": {"dopant": "Nd", "codopant": null, "share": 50, "cations": 4}, "added_cations_1e14_per_cm2": {"Nd": 3.63}, "method": "Learned potentials made this structure. NEP89 quenched the two films, and PET-MAD relaxed them, and then, with every mass set to 25 u, melted the middle of the stack at 5000 K, held it at 3200 K for 4.5 ps, cooled it to 1400 K in 9 ps and then to 100 K, and relaxed it. r²SCAN in our DFT code at 500 eV (PAW, Γ point, dipole correction) then relaxed it for up to 12 steps, towards 0.12 eV/Å. Atoms tagged 0 stayed where the potentials put them, and those tagged 2 moved as one body. The undoped stacks' and crystalline oxides' values were calculated beforehand in our DFT code, with the same PAW files. A threshold shift is the vacuum step of a blank, which is the same stack with a layer of HfO₂, less this stack's. The learned potential is poor for open 4f shells, so it melted La in place of Nd, and only the DFT relaxation tells the two apart. There Nd is trivalent, with its 4f electrons held in the core, so their levels are left out of the gap. The blank's layer has as many cations as this one. What HSE06 adds to the blank is taken from a blank with eight. No cell was tested for whether bonds still join the silica to the hafnia.", "check_against_measurements": "At this dose the method failed its check. With La, Al and Y, mean shifts from the blank were 0.165 V off, where predicting no shift gives 0.166, though the three came out in the measured order. From the stack with no layer, which wasn't the check's zero, they were 0.05 V off. The measured values were interpolated or scaled from other doses, and the other elements and quantities are unchecked at this one. No measured shift was compared for Nd.", "limits": "There is no silicon channel, gate metal or fixed charge, and the layer was put at the interface by hand. The potentials have no explicit long-range electrostatics. PET-MAD's energies favour large dipoles more than r²SCAN's do, so it probably exaggerates differences between layers. The slab's free faces can set its gap. The melt's height is fixed by an assumed volume for each oxide, which the added thickness mostly repeats.", "note": "This is one small glass. Its step scatters from glass to glass by 0.6 to 1.2 V, depending on the layer, so only the mean of many is a prediction. A state's shares are as our DFT code divides it among the atoms, and another division would give other shares.", "caution": "Some of these results are doubtful; see the notes after them.", "zero_of_the_shifts": "The blank only adds HfO₂ to HfO₂, which should shift nothing, yet its vacuum step lies 0.21 ± 0.05 V from that of the stack with no layer, for an unknown cause. So the zero of these shifts is unsure by about that much, and those from the blank were mostly more negative than the measured ones.", "threshold_shift_of_all_cells_V": {"mean": -0.3, "standard_error": 0.073, "cells": 127, "mean_from_the_stack_with_no_layer": -0.086}, "r2SCAN": {"vacuum_step_hafnia_less_silica_eV": -1.517, "slab_gap_eV": 4.463, "highest_filled_state_shares": {"O": 0.95, "Si": 0.0, "Hf": 0.05, "Nd": 0.0}, "lowest_empty_state_shares": {"O": 0.42, "Si": 0.0, "Hf": 0.56, "Nd": 0.02}, "threshold_shift_V": 0.598, "largest_force_left_eV_per_angstrom": 0.1, "dopants": {"Nd": {"effective_coordination_number": 5.26, "oxygen_bond_angstrom": 2.376, "share_of_its_oxygens_on_Si": 0.45, "share_of_its_oxygens_on_Hf": 0.65}}, "Si_O_Si_bridges": 43, "oxygens_on_one_Si": 10, "O_O_bonds": 0}, "structure_from_the_learned_potentials": {"cell_angstrom": [10.5, 10.5, 28.0], "elements": "O Si O Si O O O O O O Si O Si O O O O Si O Si O O O Si O O Si O O O O Si Si Si O O Si O Si O O O O O O O Si Si Si O Si O Si Si O Si O O O O Si O Si Si O O O O O O Si O O Hf O O Hf Hf Hf Hf O Hf O O Hf O Hf Hf Hf Hf O Hf O O O Hf O O Hf Hf O O O O O O O O O O O Hf Hf O O O O O Hf O Hf Hf O Hf Hf O O O Hf O O O O O O O Hf O O O O O O O Nd O O O O O Nd O Nd Nd", "tags": "0111001110100100101001000110011000001110001100011101000001111011111110112112122221121222211112211221122221221212112122212112111222211211111212111111111111", "positions_angstrom": [[3.092, 1.121, 7.711], [7.55, 7.889, 11.057], [6.702, 1.364, 9.712], [4.714, 7.779, 11.126], [2.183, 6.984, 5.92], [3.866, 6.94, 7.96], [1.824, 2.48, 9.423], [8.864, 8.431, 11.831], [6.174, 8.084, 11.918], [9.058, 6.115, 8.629], [2.479, 0.506, 11.4], [5.565, 9.463, 7.553], [1.804, 0.98, 8.676], [0.358, 4.55, 9.436], [3.583, 2.873, 5.897], [0.832, 9.074, 6.558], [8.863, 2.32, 10.845], [8.568, 6.41, 7.119], [1.925, 10.462, 9.934], [7.041, 9.083, 8.114], [3.903, 4.361, 8.194], [2.05, 2.78, 14.146], [1.005, 6.893, 8.231], [4.42, 4.039, 6.68], [9.868, 6.897, 6.229], [7.757, 6.293, 10.924], [5.68, 4.632, 13.912], [9.535, 0.22, 5.55], [8.294, 2.97, 8.18], [0.074, 6.796, 10.733], [4.465, 9.172, 10.427], [8.001, 0.454, 6.083], [0.483, 0.132, 6.285], [3.167, 1.306, 6.106], [6.786, 10.088, 5.345], [8.024, 4.979, 6.496], [10.144, 7.429, 12.159], [7.991, 3.358, 16.783], [8.648, 2.535, 12.455], [7.524, 7.674, 7.36], [7.779, 2.079, 5.904], [0.487, 0.898, 7.732], [7.284, 8.787, 9.707], [1.188, 1.2, 12.122], [7.997, 10.326, 7.612], [5.934, 3.531, 6.886], [3.774, 6.914, 6.316], [7.71, 2.593, 9.672], [1.684, 3.926, 10.127], [2.923, 9.897, 12.532], [7.532, 3.424, 6.828], [8.118, 4.126, 12.542], [3.947, 5.738, 9.067], [5.308, 9.598, 5.956], [4.627, 8.132, 5.604], [0.841, 7.464, 6.707], [4.285, 0.281, 5.538], [6.889, 3.927, 10.233], [5.418, 3.046, 13.905], [9.768, 6.429, 13.361], [2.492, 8.423, 12.976], [4.343, 5.45, 5.852], [0.028, 6.112, 9.281], [7.139, 4.916, 11.469], [10.046, 2.802, 13.324], [0.93, 8.292, 12.63], [1.457, 3.774, 11.738], [2.741, 5.192, 10.053], [4.249, 5.205, 14.491], [1.712, 0.873, 5.473], [1.124, 2.637, 12.834], [3.766, 1.444, 11.296], [3.7, 3.114, 20.648], [6.635, 8.222, 17.097], [2.522, 10.327, 17.032], [8.9, 8.361, 22.603], [4.176, 7.014, 15.313], [10.197, 3.11, 22.231], [2.286, 8.362, 21.13], [4.949, 3.11, 22.233], [6.421, 10.11, 20.841], [3.805, 2.767, 15.143], [5.033, 8.551, 18.284], [8.95, 6.609, 20.645], [9.013, 10.182, 18.441], [8.9, 1.363, 22.603], [10.197, 6.609, 22.231], [10.198, 10.109, 22.232], [7.534, 1.36, 21.127], [1.277, 4.787, 17.443], [2.595, 8.27, 18.965], [4.103, 2.981, 18.518], [4.547, 1.038, 15.326], [8.949, 10.109, 20.646], [3.651, 8.363, 22.606], [6.551, 4.799, 17.278], [10.189, 8.342, 18.431], [3.651, 4.867, 22.607], [2.285, 4.863, 21.131], [3.908, 6.609, 18.574], [7.886, 6.55, 16.953], [0.842, 4.86, 22.653], [3.651, 1.363, 22.605], [8.901, 4.862, 22.604], [1.172, 6.612, 20.842], [0.033, 6.158, 16.628], [8.951, 3.11, 20.645], [6.094, 8.359, 22.651], [2.531, 1.447, 19.03], [6.422, 3.11, 20.842], [4.942, 6.459, 10.157], [4.948, 10.109, 22.232], [1.183, 1.388, 17.43], [10.348, 4.862, 18.847], [6.093, 1.36, 22.654], [10.351, 10.473, 16.809], [1.172, 3.11, 20.844], [1.172, 10.112, 20.843], [7.535, 4.86, 21.127], [10.346, 1.385, 18.881], [2.284, 1.362, 21.131], [9.204, 6.602, 18.532], [3.594, 7.413, 12.293], [7.534, 8.361, 21.128], [3.808, 10.156, 18.558], [2.565, 4.95, 18.985], [5.024, 1.225, 18.358], [3.7, 10.112, 20.647], [4.948, 6.61, 22.231], [6.421, 6.61, 20.84], [3.701, 6.613, 20.647], [5.107, 4.764, 18.792], [7.62, 9.964, 16.878], [0.843, 8.361, 22.655], [5.288, 6.441, 16.985], [5.237, 3.324, 16.668], [9.105, 3.061, 18.527], [2.672, 3.091, 16.962], [7.792, 4.817, 18.96], [0.843, 1.36, 22.655], [2.765, 6.464, 16.821], [6.093, 4.859, 22.653], [7.744, 8.308, 18.969], [6.819, 5.058, 14.99], [9.177, 4.96, 14.876], [7.676, 1.516, 13.21], [7.868, 1.403, 18.938], [2.639, 8.135, 14.582], [0.134, 3.148, 16.938], [5.621, 8.334, 15.333], [1.145, 8.454, 16.668], [5.875, 5.244, 12.431], [5.702, 0.391, 11.428], [6.717, 1.404, 15.719]]}, "structure_after_r2SCAN": {"cell_angstrom": [10.5, 10.5, 28.0], "elements": "O Si O Si O O O O O O Si O Si O O O O Si O Si O O O Si O O Si O O O O Si Si Si O O Si O Si O O O O O O O Si Si Si O Si O Si Si O Si O O O O Si O Si Si O O O O O O Si O O Hf O O Hf Hf Hf Hf O Hf O O Hf O Hf Hf Hf Hf O Hf O O O Hf O O Hf Hf O O O O O O O O O O O Hf Hf O O O O O Hf O Hf Hf O Hf Hf O O O Hf O O O O O O O Hf O O O O O O O Nd O O O O O Nd O Nd Nd", "tags": "0111001110100100101001000110011000001110001100011101000001111011111110112112122221121222211112211221122221221212112122212112111222211211111212111111111111", "positions_angstrom": [[3.092, 1.121, 7.711], [7.55, 7.914, 11.023], [6.585, 1.383, 9.738], [4.748, 7.83, 11.134], [2.183, 6.984, 5.92], [3.866, 6.94, 7.96], [1.842, 2.452, 9.432], [8.895, 8.44, 11.73], [6.202, 8.102, 11.915], [9.058, 6.115, 8.629], [2.364, 0.52, 11.358], [5.565, 9.463, 7.553], [1.804, 0.98, 8.676], [0.421, 4.509, 9.294], [3.583, 2.873, 5.897], [0.832, 9.074, 6.558], [8.804, 2.306, 10.763], [8.568, 6.41, 7.119], [1.931, 10.416, 9.887], [7.041, 9.083, 8.114], [3.903, 4.361, 8.194], [1.886, 2.534, 14.011], [1.005, 6.893, 8.231], [4.42, 4.039, 6.68], [9.868, 6.897, 6.229], [7.735, 6.315, 10.878], [5.5, 4.467, 13.569], [9.535, 0.22, 5.55], [8.294, 2.97, 8.18], [0.06, 6.65, 10.714], [4.445, 9.243, 10.508], [8.001, 0.454, 6.083], [0.483, 0.132, 6.285], [3.167, 1.306, 6.106], [6.786, 10.088, 5.345], [8.024, 4.979, 6.496], [10.137, 7.411, 12.062], [7.89, 3.25, 16.327], [8.535, 2.506, 12.349], [7.524, 7.674, 7.36], [7.779, 2.079, 5.904], [0.487, 0.898, 7.732], [7.262, 8.797, 9.689], [0.972, 1.142, 11.95], [7.997, 10.326, 7.612], [5.934, 3.531, 6.886], [3.774, 6.914, 6.316], [7.634, 2.569, 9.618], [1.688, 3.91, 10.1], [2.839, 9.963, 12.527], [7.532, 3.424, 6.828], [7.987, 4.095, 12.42], [3.947, 5.738, 9.067], [5.308, 9.598, 5.956], [4.627, 8.132, 5.604], [0.841, 7.464, 6.707], [4.285, 0.281, 5.538], [6.854, 3.964, 10.064], [5.317, 2.88, 13.448], [9.762, 6.471, 13.291], [2.436, 8.468, 12.879], [4.343, 5.45, 5.852], [0.037, 6.06, 9.234], [7.073, 4.928, 11.311], [9.904, 2.789, 13.234], [0.936, 8.309, 12.385], [1.345, 3.75, 11.69], [2.775, 5.158, 10.086], [4.045, 4.945, 14.162], [1.712, 0.873, 5.473], [0.959, 2.559, 12.708], [3.596, 1.538, 11.358], [3.542, 2.968, 20.166], [6.5, 8.069, 16.593], [2.422, 10.22, 16.553], [8.742, 8.214, 22.121], [4.045, 6.848, 14.829], [10.039, 2.963, 21.749], [2.128, 8.216, 20.648], [4.791, 2.964, 21.751], [6.262, 9.964, 20.359], [3.758, 2.521, 14.742], [4.873, 8.417, 17.762], [8.791, 6.463, 20.163], [8.89, 10.026, 17.96], [8.742, 1.216, 22.121], [10.039, 6.463, 21.749], [10.04, 9.963, 21.75], [7.376, 1.214, 20.645], [1.165, 4.646, 16.988], [2.435, 8.131, 18.469], [3.961, 2.83, 18.084], [4.578, 0.813, 14.84], [8.791, 9.963, 20.164], [3.493, 8.217, 22.124], [6.389, 4.655, 16.843], [10.024, 8.21, 18.068], [3.492, 4.72, 22.125], [2.126, 4.717, 20.649], [3.78, 6.458, 18.095], [7.776, 6.388, 16.452], [0.683, 4.714, 22.171], [3.492, 1.217, 22.124], [8.742, 4.715, 22.122], [1.014, 6.466, 20.36], [-0.089, 6.069, 16.267], [8.793, 2.964, 20.163], [5.936, 8.213, 22.169], [2.379, 1.3, 18.557], [6.264, 2.963, 20.36], [4.918, 6.539, 10.127], [4.79, 9.963, 21.75], [1.053, 1.244, 16.922], [10.223, 4.702, 18.4], [5.935, 1.214, 22.172], [10.246, 10.276, 16.373], [1.013, 2.964, 20.362], [1.014, 9.966, 20.361], [7.377, 4.714, 20.646], [10.216, 1.247, 18.384], [2.126, 1.215, 20.649], [9.073, 6.457, 18.065], [3.651, 7.455, 12.36], [7.376, 8.214, 20.646], [3.683, 10.029, 18.081], [2.424, 4.79, 18.534], [4.897, 1.078, 17.926], [3.542, 9.965, 20.165], [4.79, 6.463, 21.749], [6.263, 6.463, 20.358], [3.542, 6.467, 20.165], [4.952, 4.63, 18.341], [7.489, 9.817, 16.406], [0.684, 8.214, 22.173], [5.157, 6.297, 16.531], [5.156, 3.107, 16.258], [9.001, 2.926, 18.06], [2.59, 2.934, 16.536], [7.651, 4.69, 18.496], [0.684, 1.213, 22.173], [2.636, 6.277, 16.386], [5.935, 4.713, 22.171], [7.566, 8.134, 18.478], [6.612, 4.922, 14.655], [8.966, 4.937, 14.636], [7.579, 1.449, 13.08], [7.728, 1.271, 18.422], [2.478, 8.088, 14.451], [0.018, 3.028, 16.467], [5.514, 8.126, 14.834], [1.086, 8.297, 16.416], [5.73, 5.208, 12.163], [5.547, 0.524, 11.496], [6.688, 1.308, 15.461]]}, "notes_on_the_results": {"known_limit": "Where our DFT code holds a lanthanide's 4f shell in the core, it uses pslibrary's PAW files with an added f projector. That projector was set by agreement with VASP, so a repeat in VASP isn't wholly independent. "}, "run_times": ["melt and quench of 2 cells with the learned potential PET-MAD, 64 runs (154 atoms): 2,499 to 5,071 s each on 4 vCPUs (AMD EPYC, Intel Xeon).", "r²SCAN relaxation in our DFT code, 127 runs (154 atoms): 107 to 627 s each on 16 vCPUs (AMD EPYC, Intel Xeon).", "HSE06 single point in our DFT code, 4 runs (154 atoms): 523 to 857 s each on 16 vCPUs (AMD EPYC, Intel Xeon)."]}